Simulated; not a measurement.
{"material": "amorphous SiO₂/largely crystalline HfO₂ with an oxide layer of Ho, at 3.6×10¹⁴ cations/cm²", "family": "thinner and thicker dipole layers between amorphous silica and largely crystalline hafnia", "design": {"dopant": "Ho", "codopant": null, "share": 50, "cations": 4}, "added_cations_1e14_per_cm2": {"Ho": 3.63}, "method": "Learned potentials made this structure. NEP89 quenched the two films, and PET-MAD relaxed them, and then, with every mass set to 25 u, melted the middle of the stack at 5000 K, held it at 3200 K for 4.5 ps, cooled it to 1400 K in 9 ps and then to 100 K, and relaxed it. r²SCAN in our DFT code at 500 eV (PAW, Γ point, dipole correction) then relaxed it for up to 12 steps, towards 0.12 eV/Å. Atoms tagged 0 stayed where the potentials put them, and those tagged 2 moved as one body. The undoped stacks' and crystalline oxides' values were calculated beforehand in our DFT code, with the same PAW files. A threshold shift is the vacuum step of a blank, which is the same stack with a layer of HfO₂, less this stack's. The learned potential is poor for open 4f shells, so it melted Y in place of Ho, and only the DFT relaxation tells the two apart. There Ho is trivalent, with its 4f electrons held in the core, so their levels are left out of the gap. The blank's layer has as many cations as this one. What HSE06 adds to the blank is taken from a blank with eight. No cell was tested for whether bonds still join the silica to the hafnia.", "check_against_measurements": "At this dose the method failed its check. With La, Al and Y, mean shifts from the blank were 0.165 V off, where predicting no shift gives 0.166, though the three came out in the measured order. From the stack with no layer, which wasn't the check's zero, they were 0.05 V off. The measured values were interpolated or scaled from other doses, and the other elements and quantities are unchecked at this one. No measured shift was compared for Ho.", "limits": "There is no silicon channel, gate metal or fixed charge, and the layer was put at the interface by hand. The potentials have no explicit long-range electrostatics. PET-MAD's energies favour large dipoles more than r²SCAN's do, so it probably exaggerates differences between layers. The slab's free faces can set its gap. The melt's height is fixed by an assumed volume for each oxide, which the added thickness mostly repeats.", "note": "This is one small glass. Its step scatters from glass to glass by 0.6 to 1.2 V, depending on the layer, so only the mean of many is a prediction. A state's shares are as our DFT code divides it among the atoms, and another division would give other shares.", "caution": "Some of these results are doubtful; see the notes after them.", "zero_of_the_shifts": "The blank only adds HfO₂ to HfO₂, which should shift nothing, yet its vacuum step lies 0.21 ± 0.05 V from that of the stack with no layer, for an unknown cause. So the zero of these shifts is unsure by about that much, and those from the blank were mostly more negative than the measured ones. This layer's mean shift is negative from the blank and positive from the stack with no layer, so the calculation doesn't show which way it moves a threshold.", "threshold_shift_of_all_cells_V": {"mean": -0.063, "standard_error": 0.062, "cells": 128, "mean_from_the_stack_with_no_layer": 0.15}, "r2SCAN": {"vacuum_step_hafnia_less_silica_eV": -1.462, "slab_gap_eV": 4.175, "highest_filled_state_shares": {"Si": 0.0, "O": 0.94, "Hf": 0.04, "Ho": 0.01}, "lowest_empty_state_shares": {"Si": 0.0, "O": 0.39, "Hf": 0.6, "Ho": 0.0}, "threshold_shift_V": 0.86, "largest_force_left_eV_per_angstrom": 0.084, "dopants": {"Ho": {"effective_coordination_number": 4.94, "oxygen_bond_angstrom": 2.222, "share_of_its_oxygens_on_Si": 0.19, "share_of_its_oxygens_on_Hf": 0.81}}, "Si_O_Si_bridges": 45, "oxygens_on_one_Si": 6, "O_O_bonds": 0}, "structure_from_the_learned_potentials": {"cell_angstrom": [10.5, 10.5, 28.0], "elements": "Si Si O O O O O Si O O Si O O O Si O O O Si O O Si Si O O O O Si O O O O Si O Si O Si O Si O O O O O Si O Si Si Si O O Si Si O O O O O O Si O O O O O Si O Si Si O Si O O O O Hf O Hf Hf Hf O O O O O O Hf Hf Hf O O O Hf Hf Hf O O O O O Hf O O O O Hf Hf O O Hf O Hf O O O Hf Hf O O O Hf Hf O O Hf O Hf Hf O Hf O Hf O O O O O O O O O O O O O Ho O Ho O Ho O Ho O O", "tags": "0001110101000000110010010001101100011110110111111000000001011011000101102221221221121121121221121121222211112222121212121211112221221111111122221111111111", "positions_angstrom": [[7.484, 8.54, 6.339], [7.099, 0.85, 6.327], [1.597, 6.34, 5.996], [5.656, 0.376, 12.214], [5.34, 4.43, 12.271], [8.345, 8.86, 11.542], [4.735, 9.194, 9.005], [1.973, 9.482, 11.808], [6.748, 2.186, 5.461], [8.62, 0.791, 11.963], [2.865, 2.581, 6.464], [6.34, 3.605, 7.571], [8.898, 7.745, 6.385], [1.711, 3.65, 6.027], [1.023, 4.974, 6.638], [5.766, 0.5, 7.227], [3.009, 5.552, 12.309], [7.823, 3.58, 12.18], [5.43, 6.338, 6.102], [4.28, 2.982, 5.823], [6.164, 2.506, 10.637], [6.027, 9.98, 8.477], [9.657, 0.68, 8.157], [10.177, 2.682, 11.713], [5.428, 6.012, 7.717], [2.886, 7.628, 7.953], [1.308, 4.886, 8.24], [3.767, 4.163, 11.929], [1.315, 6.509, 10.523], [9.919, 5.189, 6.446], [6.548, 0.212, 9.791], [0.482, 6.091, 13.059], [6.574, 5.019, 8.354], [10.076, 2.051, 8.952], [5.82, 3.424, 6.03], [1.66, 2.503, 10.234], [5.539, 1.052, 10.774], [3.143, 2.853, 12.637], [1.684, 6.481, 12.103], [6.456, 7.503, 5.672], [4.031, 1.248, 10.157], [10.169, 4.536, 9.995], [7.07, 8.876, 7.887], [2.21, 8.013, 12.597], [6.523, 3.915, 11.275], [6.647, 4.891, 9.971], [8.844, 2.364, 12.57], [2.656, 1.561, 13.555], [9.338, 10.032, 11.077], [3.097, 2.569, 8.063], [2.08, 8.963, 5.867], [1.762, 10.338, 6.697], [2.645, 7.499, 6.348], [8.332, 1.097, 7.347], [2.472, 10.2, 8.141], [7.482, 9.965, 5.527], [10.321, 6.966, 8.397], [2.527, 9.04, 10.357], [4.007, 6.961, 5.659], [0.51, 5.774, 9.339], [2.75, 0.166, 12.59], [2.395, 1.121, 5.943], [9.476, 10.173, 9.453], [3.739, 3.914, 10.309], [0.201, 0.15, 7.027], [9.241, 6.435, 7.275], [7.943, 5.784, 7.967], [0.119, 2.962, 10.185], [3.154, 8.936, 8.875], [0.356, 9.849, 11.757], [3.153, 2.535, 9.661], [5.884, 4.93, 5.374], [5.613, 4.143, 20.609], [5.616, 7.643, 20.602], [8.141, 0.649, 20.803], [0.196, 7.441, 18.567], [8.138, 7.648, 20.8], [4.357, 0.643, 22.186], [3.023, 2.522, 16.631], [9.607, 4.145, 22.198], [2.887, 7.64, 20.793], [6.66, 7.458, 16.805], [4.006, 7.552, 16.794], [0.366, 0.656, 20.605], [9.576, 5.638, 18.608], [7.949, 9.936, 14.495], [4.358, 4.141, 22.192], [5.663, 0.681, 18.5], [2.656, 9.227, 17.069], [5.647, 2.395, 22.566], [2.928, 9.396, 15.198], [0.362, 4.143, 20.615], [9.607, 7.646, 22.187], [8.09, 6.047, 17.246], [0.383, 4.079, 18.513], [3.207, 2.389, 22.621], [9.612, 0.351, 16.73], [9.658, 2.594, 17.985], [0.398, 9.398, 22.549], [4.331, 2.173, 18.099], [1.775, 9.394, 21.082], [0.365, 7.642, 20.605], [2.891, 0.646, 20.796], [3.208, 9.391, 22.607], [1.63, 5.838, 18.929], [0.371, 0.839, 18.326], [5.582, 4.129, 18.359], [9.47, 5.706, 15.827], [8.457, 5.901, 22.62], [9.61, 0.647, 22.19], [5.618, 0.653, 20.607], [1.771, 2.393, 21.095], [4.217, 4.248, 16.724], [5.646, 9.394, 22.554], [1.622, 4.058, 16.901], [7.023, 5.896, 21.092], [0.458, 6.696, 14.976], [8.138, 4.146, 20.812], [4.356, 5.869, 18.648], [3.208, 5.896, 22.618], [5.416, 7.648, 18.396], [7.026, 9.398, 21.09], [1.526, 2.408, 19.02], [6.724, 0.796, 16.817], [6.95, 9.489, 12.878], [7.09, 4.241, 16.946], [4.356, 7.64, 22.182], [1.77, 5.89, 21.094], [8.46, 9.396, 22.618], [2.916, 5.792, 17.142], [0.397, 5.898, 22.566], [7.023, 2.397, 21.097], [1.15, 9.386, 18.812], [1.924, 0.739, 17.064], [6.775, 9.375, 18.896], [1.394, 7.489, 16.972], [6.818, 5.924, 18.956], [4.274, 9.588, 18.26], [6.728, 2.434, 19.011], [1.148, 1.577, 14.068], [8.459, 2.396, 22.626], [5.646, 5.894, 22.558], [0.399, 2.393, 22.569], [2.887, 4.142, 20.809], [9.091, 7.949, 17.632], [10.171, 0.098, 14.495], [10.452, 8.522, 14.773], [8.173, 2.358, 16.37], [2.462, 6.138, 15.127], [7.828, 9.389, 16.618], [8.868, 2.177, 14.179], [3.89, 7.707, 14.408], [5.76, 8.137, 13.497], [3.578, 1.769, 14.903]]}, "structure_after_r2SCAN": {"cell_angstrom": [10.5, 10.5, 28.0], "elements": "Si Si O O O O O Si O O Si O O O Si O O O Si O O Si Si O O O O Si O O O O Si O Si O Si O Si O O O O O Si O Si Si Si O O Si Si O O O O O O Si O O O O O Si O Si Si O Si O O O O Hf O Hf Hf Hf O O O O O O Hf Hf Hf O O O Hf Hf Hf O O O O O Hf O O O O Hf Hf O O Hf O Hf O O O Hf Hf O O O Hf Hf O O Hf O Hf Hf O Hf O Hf O O O O O O O O O O O O O Ho O Ho O Ho O Ho O O", "tags": "0001110101000000110010010001101100011110110111111000000001011011000101102221221221121121121221121121222211112222121212121211112221221111111122221111111111", "positions_angstrom": [[7.484, 8.54, 6.339], [7.099, 0.85, 6.327], [1.597, 6.34, 5.996], [5.632, 0.4, 12.187], [5.342, 4.366, 12.271], [8.32, 8.774, 11.389], [4.735, 9.194, 9.005], [1.928, 9.427, 11.768], [6.748, 2.186, 5.461], [8.606, 0.732, 11.854], [2.865, 2.581, 6.464], [6.34, 3.605, 7.571], [8.898, 7.745, 6.385], [1.711, 3.65, 6.027], [1.023, 4.974, 6.638], [5.766, 0.5, 7.227], [3.062, 5.556, 12.251], [7.817, 3.53, 12.133], [5.43, 6.338, 6.102], [4.28, 2.982, 5.823], [6.162, 2.511, 10.559], [6.027, 9.98, 8.477], [9.657, 0.68, 8.157], [10.164, 2.638, 11.698], [5.428, 6.012, 7.717], [2.886, 7.628, 7.953], [1.308, 4.886, 8.24], [3.77, 4.128, 11.909], [1.435, 6.502, 10.397], [9.919, 5.189, 6.446], [6.554, 0.2, 9.794], [0.427, 6.008, 12.784], [6.574, 5.019, 8.354], [10.076, 2.051, 8.952], [5.82, 3.424, 6.03], [1.658, 2.505, 10.236], [5.53, 1.066, 10.744], [3.103, 2.842, 12.613], [1.716, 6.438, 11.978], [6.456, 7.503, 5.672], [4.023, 1.239, 10.136], [10.184, 4.541, 10.012], [7.07, 8.876, 7.887], [2.192, 7.953, 12.528], [6.519, 3.898, 11.245], [6.635, 4.908, 9.972], [8.811, 2.29, 12.503], [2.6, 1.496, 13.455], [9.318, 9.962, 11.004], [3.097, 2.569, 8.063], [2.08, 8.963, 5.867], [1.762, 10.338, 6.697], [2.645, 7.499, 6.348], [8.332, 1.097, 7.347], [2.472, 10.2, 8.141], [7.482, 9.965, 5.527], [10.321, 6.966, 8.397], [2.506, 9.011, 10.333], [4.007, 6.961, 5.659], [0.51, 5.769, 9.319], [2.696, 0.15, 12.47], [2.395, 1.121, 5.943], [9.493, 10.13, 9.397], [3.749, 3.901, 10.291], [0.201, 0.15, 7.027], [9.241, 6.435, 7.275], [7.943, 5.784, 7.967], [0.118, 2.959, 10.185], [3.154, 8.936, 8.875], [0.312, 9.771, 11.727], [3.146, 2.528, 9.653], [5.884, 4.93, 5.374], [5.444, 3.898, 20.251], [5.446, 7.399, 20.245], [7.972, 0.405, 20.446], [0.004, 7.203, 18.227], [7.969, 7.403, 20.442], [4.187, 0.398, 21.829], [2.784, 2.285, 16.429], [9.437, 3.901, 21.84], [2.717, 7.395, 20.436], [6.47, 7.24, 16.427], [3.842, 7.307, 16.52], [0.197, 0.411, 20.247], [9.397, 5.389, 18.205], [7.908, 9.75, 14.255], [4.189, 3.896, 21.834], [5.449, 0.431, 18.159], [2.491, 8.992, 16.746], [5.477, 2.15, 22.208], [2.936, 9.19, 14.924], [0.193, 3.899, 20.258], [9.438, 7.402, 21.829], [7.906, 5.832, 16.857], [0.191, 3.842, 18.17], [3.038, 2.144, 22.263], [9.389, 0.114, 16.499], [9.475, 2.345, 17.715], [0.229, 9.153, 22.192], [4.13, 1.946, 17.861], [1.606, 9.149, 20.724], [0.195, 7.397, 20.247], [2.721, 0.402, 20.438], [3.039, 9.146, 22.25], [1.447, 5.599, 18.594], [0.186, 0.584, 18.026], [5.406, 3.896, 18.021], [9.278, 5.622, 15.434], [8.288, 5.657, 22.262], [9.441, 0.403, 21.832], [5.448, 0.409, 20.249], [1.602, 2.149, 20.737], [4.018, 3.995, 16.447], [5.477, 9.15, 22.196], [1.414, 3.857, 16.559], [6.854, 5.651, 20.734], [0.338, 6.581, 14.696], [7.969, 3.902, 20.454], [4.19, 5.628, 18.343], [3.039, 5.652, 22.26], [5.26, 7.403, 18.065], [6.856, 9.153, 20.732], [1.389, 2.169, 18.635], [6.487, 0.516, 16.475], [6.871, 9.384, 12.665], [6.907, 4.023, 16.607], [4.186, 7.396, 21.824], [1.601, 5.646, 20.736], [8.29, 9.152, 22.26], [2.742, 5.55, 16.837], [0.228, 5.653, 22.208], [6.853, 2.153, 20.739], [0.98, 9.139, 18.498], [1.694, 0.461, 16.719], [6.6, 9.135, 18.546], [1.226, 7.261, 16.66], [6.653, 5.706, 18.598], [4.079, 9.352, 17.961], [6.591, 2.181, 18.62], [1.105, 1.52, 14.014], [8.29, 2.151, 22.268], [5.477, 5.65, 22.201], [0.229, 2.148, 22.211], [2.718, 3.898, 20.451], [8.888, 7.731, 17.344], [10.081, 0.005, 14.338], [10.45, 8.445, 14.551], [7.922, 2.096, 16.198], [2.33, 5.958, 14.848], [7.646, 9.162, 16.321], [8.782, 2.033, 14.098], [3.876, 7.474, 14.205], [5.677, 8.014, 13.212], [3.557, 1.572, 14.778]]}, "notes_on_the_results": {"known_limit": "Where our DFT code holds a lanthanide's 4f shell in the core, it uses pslibrary's PAW files with an added f projector. That projector was set by agreement with VASP, so a repeat in VASP isn't wholly independent. "}, "run_times": ["melt and quench of 2 cells with the learned potential PET-MAD, 64 runs (154 atoms): 1,901 to 5,498 s each on 4 vCPUs (AMD EPYC, Intel Xeon).", "r²SCAN relaxation in our DFT code, 128 runs (154 atoms): 103 to 530 s each on 16 vCPUs (AMD EPYC, Intel Xeon).", "HSE06 single point in our DFT code, 4 runs (154 atoms): 610 to 1,066 s each on 16 vCPUs (AMD EPYC, Intel Xeon)."]}